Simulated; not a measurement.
{"formula": "Ba2NbN3", "space_group": "C2/c", "property": "Seebeck coefficient against doping and temperature", "of": {"carriers": "electrons"}, "method": {"name": "Boltzmann equation at a constant relaxation time, on HSE06's bands with spin–orbit coupling, as our own script fitted them to its levels and r²SCAN's", "program": "The DFT code and BoltzTraP2 26.3.1", "known_error": "In our only tests with gaps over 1 eV in r²SCAN, on three oxides and TiCoSb, whose gaps reach 2.2 eV, it fell short of all 14 measured coefficients, typically by a third."}, "notes": ["BoltzTraP2 interpolated the bands from 92 k-points that symmetry leaves distinct, and misses further points near the edges by about 4 meV.", "Each mass is that of one parabolic band with as many electrons and the same conductivity or Seebeck coefficient.", "The values without an axis are for grains of all orientations side by side. In so low a symmetry the axes are the conductivity's principal ones, which are found anew at each doping and temperature.", "While one sign of carrier conducts, the coefficient depends on how the relaxation time changes with energy, and not on its length. The second set of values has scattering in proportion to the density of states, which in doped crystals missed measurements by more, nearly always falling short, and sometimes had the wrong sign.", "Doping only moves the Fermi level in the static crystal's bands, which is crude at 10²¹ per cm³. Phonon drag and polarons are left out, and whether the crystal can be so doped or so heated isn't calculated.", "The remaining notes are on the crystal's structure and ground state.", "The gap in r²SCAN is typically 20 to 30% too narrow, by our tests."], "caution": "Some of these results are doubtful; see the notes after them.", "values": {"net_doping_per_cm3": [1e+18, 1e+19, 1e+20, 1e+21], "seebeck_coefficient_microvolt_per_K": {"300 K": [-517, -320, -139, -35], "600 K": [-603, -406, -214, -82], "900 K": [-664, -466, -273, -121]}, "seebeck_coefficient_with_scattering_by_density_of_states_microvolt_per_K": {"300 K": [-464, -269, -96, -1], "600 K": [-549, -351, -161, -18], "900 K": [-600, -402, -207, -46]}, "seebeck_coefficient_by_axis_microvolt_per_K": {"best conducting": {"300 K": [-523, -326, -144, -48], "600 K": [-616, -418, -228, -96], "900 K": [-681, -483, -290, -133]}, "second": {"300 K": [-520, -323, -138, -29], "600 K": [-589, -391, -195, -81], "900 K": [-634, -436, -239, -124]}, "third": {"300 K": [-502, -306, -128, -3], "600 K": [-595, -398, -209, -40], "900 K": [-661, -463, -271, -77]}}, "conductivity_over_relaxation_time_1e18_per_ohm_m_s": {"300 K": [0.033, 0.32, 3.0, 16], "600 K": [0.026, 0.26, 2.5, 16], "900 K": [0.021, 0.21, 2.0, 15]}, "conductivity_over_relaxation_time_by_axis_1e18_per_ohm_m_s": {"best conducting": {"300 K": [0.044, 0.44, 4.2, 28], "600 K": [0.038, 0.38, 3.6, 28], "900 K": [0.033, 0.33, 3.2, 27]}, "second": {"300 K": [0.029, 0.28, 2.7, 11], "600 K": [0.022, 0.22, 2.0, 11], "900 K": [0.016, 0.16, 1.5, 10]}, "third": {"300 K": [0.025, 0.25, 2.1, 8.3], "600 K": [0.018, 0.18, 1.7, 9.0], "900 K": [0.015, 0.14, 1.4, 8.4]}}, "fermi_level_above_the_conduction_band_bottom_eV": {"300 K": [-0.09, -0.03, 0.05, 0.24], "600 K": [-0.25, -0.12, 0.01, 0.22], "900 K": [-0.42, -0.24, -0.06, 0.19]}, "conductivity_mass_in_electron_masses": {"300 K": [0.87, 0.87, 0.95, 1.8], "600 K": [1.1, 1.1, 1.1, 1.8], "900 K": [1.3, 1.3, 1.4, 1.9]}, "seebeck_mass_in_electron_masses": {"300 K": [1.2, 1.2, 1.2, 1.2], "600 K": [1.2, 1.2, 1.2, 1.4], "900 K": [1.3, 1.3, 1.3, 1.5]}, "highest_power_factor_over_relaxation_time_1e10_W_per_m_K2_s": {"300 K": 5.8, "600 K": 12, "900 K": 22}, "doping_at_that_power_factor_per_cm3": {"300 K": 8e+19, "600 K": 2e+20, "900 K": 1e+21}, "seebeck_coefficient_at_that_power_factor_microvolt_per_K": {"300 K": -155, "600 K": -165, "900 K": -121}, "gap_of_these_bands_eV": 2.92}, "structure": {"cell": {"a": 6.174, "b": 11.815, "c": 13.278, "beta": 91.49}, "sites": [["Ba", "8f", 0.2426, 0.1138, 0.4237], ["Ba", "8f", 0.2464, 0.1986, 0.8569], ["Nb", "8f", 0.2386, 0.498, 0.3338], ["N", "4e", 0, 0.0063, 0.25], ["N", "4e", 0, 0.567, 0.25], ["N", "8f", 0.1852, 0.3435, 0.3707], ["N", "8f", 0.223, 0.0895, 0.0495]], "relaxed_in": "r²SCAN", "starting_structure": "a calculated one from the Materials Project"}, "ground_state": {"method": "r²SCAN", "program": "dft", "energy_above_hull_meV_per_atom": 0, "magnetic_order": "none"}, "notes_on_the_results": {"notes": ["The bands are r²SCAN's, corrected by a fit to HSE06's own levels at 48 k-points. Near the edges the fit misses a point that is left out of it by about 8 meV, on average.", "The bands have a gap of 2.92 eV, against a gap of 2.32 eV in r²SCAN with spin–orbit coupling.", "Within 0.3 eV of their bottom, the conduction bands have minima at a point near k = (0, 0.72, 0) (2 valleys) and at a point near k = (0.17, 1, −0.03) (2 valleys, 0.29 eV higher). Here k is in the reciprocal axes of the conventional cell. Near the valence band's top the fit misses one of HSE06's own levels by 34 meV. Valleys with a barrier of under 15 meV between them count as one.", "The highest power factor is sought among the dopings of 10¹⁷ to 10²¹ per cm³ that give the coefficient the carriers' own sign, and leave the Fermi level within 0.5 eV of the gap. At 900 K it is still rising at one of those limits."]}, "run_times": {"this_property": ["r²SCAN+SOC single point with band energies, 5 runs (24 atoms, 24 k-points): from 19 s (bands at 11 k-points) to 72 s (bands at 60 k-points) on 16 vCPUs (AMD EPYC), summing to 3.2 min.", "Gaussian-process model of a hybrid's correction to the bands, 4 runs: 2 to 3 s each on 4 vCPUs (AMD EPYC), summing to 9 s.", "HSE06+SOC single point with band energies, 7 runs (24 atoms, 12 k-points, bands at 6 k-points, light settings): 84 to 99 s each on 32 vCPUs (AMD EPYC), summing to 11 min.", "BoltzTraP2, band interpolation and Boltzmann transport (24 atoms, 23 bands, 92 irreducible k-points): 7 s on 4 vCPUs (AMD EPYC).", "BoltzTraP2, band interpolation and search for valleys (24 atoms, 23 bands, 92 irreducible k-points): 4 s on 4 vCPUs (AMD EPYC).", "Together these used 6.6 vCPU-hours."]}}